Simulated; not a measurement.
{"step": "NH3* → NH2* + H*", "covered_by": "NH*, 8 in the cell, or 7.1 a nm²", "face": "Mo(110)", "about": "Part of a network of reactions for the thermal atomic layer deposition of Mo on itself. The slab was cut from the crystal at rev-vdW-DF2's lattice (a = 3.149 Å), and is 6.7 Å thick, with its lowest 50% of atoms held. In rev-vdW-DF2's tests of this slab with Cl, CO and an adatom, a finer k-mesh than the energies' moved an energy of adsorption by up to 0.03 eV (1.5%), a wider cell (where the site was the same) by 0.02 eV (0.8%), and more held layers by 0.02 eV (0.9%), where the percentages are of those energies' mean size. ", "method": "Plane-wave PAW DFT in our DFT code. rev-vdW-DF2 made the structures and vibrations, from starts that learned potentials proposed, and r²SCAN+rVV10, optB88-vdW and RPBE are single points on those structures. optB88-vdW is close kin to rev-vdW-DF2, so their agreement shows little. RPBE has no dispersion, so it binds large fragments too weakly, to the slab and to each other. A star marks what is adsorbed. Energies are electronic, with no zero-point energy unless they say so. PET-MAD ran with D3 dispersion. The slab is Mo64, with its lowest 32 atoms held, in a cell of 1.12 nm² by 22.5 Å, with a dipole correction. Its k-mesh is 2×2 shifted for structures and 3×3 for energies, which are extrapolated from a Gaussian smearing of 0.2 eV. Each energy had a search for lower electronic states. rev-vdW-DF2's also tested for a magnet, and the other methods have spin only where it found one. In a bond or a structure the slab's atoms are marked (s) and the layer's (l), and z is from the slab's highest atom under the layer alone. Atoms count as bonded within 1.22 times the sum of their covalent radii plus 0.1 Å, and hollows of different stacking aren't told apart. Wavenumbers are with the slab held still, so by the reduced mass the stretch of a bond to one of its atoms is too low, by up to about half where that atom is much the lighter. The layer is held still too, so the stretch of a heavy atom's bond to one of its light atoms can be several times too low. The layer's copies are spectators, and whatever the equation names is added to them. Every structure has that same count, which stay whole on the slab but are arranged anew, and its energy is taken against the layer alone, as its own search arranged it, which needn't be the lowest way. What is added can squeeze the spectators into the rest of a small cell, which can cost more than on a wide face at this coverage. Only a metal atom that is added, bare or in a complex, may bond to spectators, and not if one of its ligands is their like. Any other bond to one counts as another species, and so as another step. Whether such a layer would form, or last at a process's temperature, isn't tested here. Each reactant and product is at its lowest found, in a cell of its own with the whole layer.", "the_layer_alone_in_rev-vdW-DF2": {"copies_by_their_bonds": {"N to 3 Mo": 6, "N to 4 Mo": 2}}, "search": "The learned potential PET-MAD began 18 scans and 40 guesses with the bonds half made, tried tops in 96 further arrangements of the spectators, and refined the lowest. DFT tried 3 of its lowest paths, and a lower one may exist. Moves between sites, of the spectators too, are taken to be faster than the step.", "known_errors": ["Against 15 barriers of small molecules on Ru, Rh, Ir and NiAl, derived from measurements (three are those of functionals that match molecular beams, one of them RPBE), the mean absolute error was 0.41 eV (46% of the mean size) in rev-vdW-DF2, 0.50 (55%) in r²SCAN+rVV10, 0.35 (39%) in optB88-vdW and 0.16 (18%) in RPBE. On average rev-vdW-DF2 put the 7 from the gas 0.56 eV (77%) too low, the 5 splittings on the surface 0.29 eV (31%) too low and the 3 recombinations 0.28 eV (22%) too high. In rev-vdW-DF2, 29 differences between them of over 0.2 eV (0.87 on average) were 58% off, and 86% had the right sign. So rev-vdW-DF2 missed our pass mark (0.2 eV and 25%, with differences under 50% off and 85% right in sign). RPBE met it. Trends between faces are barely tested. No measured case had a halogen, a precursor or a large ligand, or was on Mo or a silicide.", "That check is of clean faces. Among spectators only two values were checked, water's binding among O on Ru and CO's barrier to burning among O on Rh (with 0.44 of a layer, against the measured 0.5), and the mean absolute error was 0.18 eV (20% of the mean size) in rev-vdW-DF2, 0.33 (37%) in r²SCAN+rVV10, 0.18 (21%) in optB88-vdW and 0.27 (30%) in RPBE. These are too few for a pass.", "A lower arrangement may exist. A fragment that is no step's reactant has seldom had such a start.", "Of 161 random states and tops on covered faces, a search twice as long from another seed found one lower by over 0.1 eV for 29 (18%), by 1.12 eV at most, and only a higher one for 25. It found one for 1 of the 2 that had none.", "In 14 random cases with no spin in the narrower cells, VASP's r²SCAN+rVV10 gave the saddles' heights over their two ends within 0.008 eV of this program's on average (1.0% of their mean size), and 0.04 eV at worst."], "outcome": "The top is a saddle that was converged on DFT's forces, with a negative curvature along its mode. DFT relaxations from its two sides gave the structures before and after it. Those could stop at 0.05 eV/Å, so either may be a shelf and no true minimum.", "top_above_the_reactants_eV": {"covered": {"rev-vdW-DF2": 0.63, "r²SCAN+rVV10": 0.65, "optB88-vdW": 0.68, "RPBE": 0.76, "range": "0.13 eV, 19% of their mean size (0.05 eV without RPBE)"}, "clean": {"rev-vdW-DF2": 0.76, "r²SCAN+rVV10": 0.78, "optB88-vdW": 0.82, "RPBE": 0.92}}, "top_above_the_free_molecule_eV": {"covered": {"rev-vdW-DF2": -0.09, "r²SCAN+rVV10": -0.15, "optB88-vdW": -0.05, "RPBE": 0.57, "range": "0.72 eV, 335% of their mean size (0.10 eV without RPBE)", "signs": "differ, but only by RPBE's"}, "clean": {"rev-vdW-DF2": -0.35, "r²SCAN+rVV10": -0.44, "optB88-vdW": -0.3, "RPBE": 0.26}}, "top_above_the_products_eV": {"covered": {"rev-vdW-DF2": 1.48, "r²SCAN+rVV10": 1.58, "optB88-vdW": 1.5, "RPBE": 1.42, "range": "0.16 eV, 11% of their mean size (0.10 eV without RPBE)"}, "clean": {"rev-vdW-DF2": 1.59, "r²SCAN+rVV10": 1.68, "optB88-vdW": 1.64, "RPBE": 1.57}}, "reaction_energy_eV": {"covered": {"rev-vdW-DF2": -0.85, "r²SCAN+rVV10": -0.94, "optB88-vdW": -0.82, "RPBE": -0.66, "range": "0.28 eV, 34% of their mean size (0.12 eV without RPBE)", "signs": "agree"}, "clean": {"rev-vdW-DF2": -0.83, "r²SCAN+rVV10": -0.9, "optB88-vdW": -0.82, "RPBE": -0.65}}, "rise_of_the_top_from_the_clean_face_eV": {"rev-vdW-DF2": 0.26, "r²SCAN+rVV10": 0.29, "optB88-vdW": 0.25, "RPBE": 0.31, "range": "0.06 eV, 22% of their mean size (0.04 eV without RPBE)", "signs": "agree"}, "rates": {"about": "By transition-state theory, at kT/h over the highest in free energy of the top and the two sides, with no tunnelling, diffusion or count of equivalent paths. Where two fragments meet, a constant is per site, and is to be multiplied by both coverages. The adsorbate's atoms vibrate harmonically on a rigid slab, with imaginary modes and those under 50 cm⁻¹ raised to that, which understates the entropy of what is loosely bound. They leave out the layer's own vibrations and the entropy of its arrangements.", "°C": [200, 300, 400], "forward": {"rev-vdW-DF2_zero_point_change_to_the_top_eV": -0.18, "rev-vdW-DF2_prefactor_over_the_top_at_300_°C_per_s": "2.3e+12", "log10_rate_constant_per_s": {"rev-vdW-DF2": [7.6, 8.4, 9.1], "r²SCAN+rVV10": [7.4, 8.3, 8.9], "optB88-vdW": [7.0, 7.9, 8.6], "RPBE": [6.1, 7.2, 8.0], "range": [1.5, 1.2, 1.1], "range_without_RPBE": [0.6, 0.5, 0.5]}}, "backward": {"rev-vdW-DF2_zero_point_change_to_the_top_eV": -0.04, "rev-vdW-DF2_prefactor_over_the_top_at_300_°C_per_s": "1.8e+13", "log10_rate_constant_per_s": {"rev-vdW-DF2": [-2.1, 0.6, 2.6], "r²SCAN+rVV10": [-3.2, -0.3, 1.8], "optB88-vdW": [-2.3, 0.4, 2.4], "RPBE": [-1.5, 1.1, 3.0], "range": [1.7, 1.4, 1.2], "range_without_RPBE": [1.1, 0.9, 0.8]}}, "from_the_gas": {"about": "Of an ideal gas that is trapped at every collision, and then either leaves or takes this step, on 15 sites a nm². It assumes a free way to where the path begins, which may be a ready hole in the layer, so the real chance may be orders of magnitude lower.", "collisions_per_site_and_s_at_10_Pa": [20000.0, 18000.0, 16000.0], "log10_chance_per_collision_if_the_way_in_is_free": {"rev-vdW-DF2": [-1.3, -1.6, -1.7], "r²SCAN+rVV10": [-0.8, -1.1, -1.3], "optB88-vdW": [-1.7, -1.9, -2.0], "RPBE": [-8.3, -7.3, -6.6], "range": [7.5, 6.2, 5.3], "range_without_RPBE": [0.9, 0.8, 0.7]}}}, "in_rev-vdW-DF2": {"apart": {"NH3*": "N to 1 Mo", "H*": "H to 3 Mo", "NH2*": "N to 2 Mo"}, "along_the_path": {"before": {"eV_against_the_top_on_the_structures_mesh": -0.64, "parting_N1–H3_Å": 1.03, "bonded": "N to 1 Mo"}, "top": {"eV_against_the_top_on_the_structures_mesh": 0.0, "parting_N1–H3_Å": 1.33, "bonded": "N to 2 Mo; H to 1 Mo"}, "after": {"eV_against_the_top_on_the_structures_mesh": -1.45, "parting_N1–H3_Å": 2.42, "bonded": "N to 2 Mo; H to 3 Mo"}}, "at_the_top": {"bonds_to_the_slab_Å": {"N1–Mo(s)": [2.27, 2.43], "H3–Mo(s)": [1.95]}, "own_bonds_Å": {"N1–H2": 1.03, "N1–H3": 1.33, "N1–H4": 1.03}, "bader_charge_e": -0.35, "bader_charges_e": {"N1": -1.1, "H2": 0.34, "H3": 0.05, "H4": 0.36}, "work_function_eV": {"the_layer_alone": 3.29, "with_it": 2.96}, "wavenumbers_cm-1": "1270i 169 217 376 464 526 770 1004 1403 1545 3251 3365", "to_the_nearest_spectators_Å": ["N1–N(l) 3.10", "H4–N(l) 3.20", "N1–N(l) 3.46"], "structure_Å": "N1 0.00 0.00 1.76; H2 -0.66 -0.50 2.37; H3 1.13 -0.64 1.43; H4 0.51 0.68 2.34; Mo(s) 0.34 -1.47 -0.14; Mo(s) -0.79 1.03 -0.10; N(l) -0.69 -2.92 0.98; N(l) 2.93 2.34 1.06; N(l) -2.49 2.26 0.93"}}, "doubts": ["The barrier to getting through the layer from the gas has no estimate here, and may be what limits this step."], "notes_on_the_results": {"doubts": ["The top is taken against the reactant's rearranged layer too."]}, "run_times": ["a search for a fragment's layers with the learned potential PET-MAD (100 atoms): 1,037 s on 16 vCPUs (AMD EPYC).", "anneals by molecular dynamics, and relaxations with a learned potential, and not DFT (80 atoms): 88 s on one shared H100.", "relaxations with a learned potential, and not DFT (80 atoms): 1 s on one shared H100.", "rev-vdW-DF2 relaxation of a slab in our DFT code, 5 runs (80 atoms): 45 to 78 s each on 16 vCPUs (AMD EPYC, Intel Xeon).", "rev-vdW-DF2 single point on a slab in our DFT code, with a search for lower electronic states, 5 runs (80 to 84 atoms): 21 to 276 s each on 16 vCPUs (AMD EPYC).", "a search for a fragment's poses with the learned potential PET-MAD (68 atoms): 48 s on 16 vCPUs (AMD EPYC).", "a search for a step's saddles with the learned potential PET-MAD, 2 runs (68 to 84 atoms): 505 to 924 s each on 16 vCPUs (AMD EPYC).", "a search for a fragment's poses among spectators with the learned potential PET-MAD (84 atoms): 178 s on 16 vCPUs (Intel Xeon).", "rev-vdW-DF2 search for a saddle and its ends in our DFT code, with the learned potential PET-MAD choosing the steps (84 atoms): 820 s on 16 vCPUs (AMD EPYC).", "r²SCAN+rVV10 single point on a slab in our DFT code, with a search for lower electronic states, 3 runs (80 to 84 atoms): 117 to 154 s each on 16 vCPUs (AMD EPYC).", "optB88-vdW single point on a slab in our DFT code, with a search for lower electronic states, 3 runs (80 to 84 atoms): 39 to 60 s each on 16 vCPUs (AMD EPYC, Intel Xeon).", "RPBE single point on a slab in our DFT code, with a search for lower electronic states, 3 runs (80 to 84 atoms): 33 to 143 s each on 16 vCPUs (AMD EPYC, Intel Xeon).", "rev-vdW-DF2 force constants of an adsorbate by finite differences in our DFT code (84 atoms): 346 s on 16 vCPUs (AMD EPYC)."]}